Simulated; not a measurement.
{"formula": "BiIn3S4", "space_group": "Cc", "property": "point defect", "of": {"defect": "interstitial S"}, "method": {"name": "r²SCAN+rVV10 supercell at one k-point, searched from several starting structures in PBEsol, corrected for its size, and set against HSE06's band edges", "program": "VASP 6.6.1, with our DFT code for the band edges and the permittivity, and pydefect 0.10.1 for the correction", "known_error": "This sort of defect wasn't checked systematically, but donors' levels deeper than 0.1 eV were 0.4 eV from measured ones on average, and anion vacancies' 0.6 eV; formation energies were 0.5 eV off for Schottky and Frenkel pairs, nearly all in halides, and a like calculation of neutral oxygen vacancies was 0.8 eV off."}, "notes": ["Charges from 0 to −2 were calculated, in a supercell of 48 atoms whose images lie 10.4 Å apart. There, at one mean-value k-point, away from Γ, VASP relaxed eight defect structures with PBEsol, and then, with r²SCAN+rVV10, the best at each charge that the defect held. A relaxation stops, often at its first step in the second functional, once it is predicted to gain under 4 meV more in the first or 8 meV in the second, and that gain is counted. One that runs out of steps may have up to 50 meV left. The size correction (after Kumagai and Oba) uses a static permittivity of 15 to 21 by axis.", "Only its likeliest places were calculated, so a lower one may have been missed. Only the nearest neighbours are listed, so longer bonds may be left out.", "The remaining notes are on the crystal's structure and ground state.", "With spin–orbit coupling a gap in r²SCAN+rVV10 is usually too narrow, so it needn't be nearer the real one than the gap without."], "caution": "Some of these results are doubtful; see the notes after them.", "values": {"stable_charges": null, "transition_levels": null, "formation_energy_with_fermi_level_at_valence_band_top_eV": null, "formation_energy_with_fermi_level_in_mid_gap_eV": null}, "structure": {"cell": {"a": 13.401, "b": 7.148, "c": 8.696, "beta": 102.54}, "sites": [["Bi", "4a", 0, 0.0901, 0], ["In", "4a", 0.0297, 0.3911, 0.7802], ["In", "4a", 0.278, 0.0822, 0.6333], ["In", "4a", 0.3022, 0.3843, 0.287], ["S", "4a", 0.1734, 0.3974, 0.6315], ["S", "4a", 0.1995, 0.0974, 0.3321], ["S", "4a", 0.3701, 0.2204, 0.0705], ["S", "4a", 0.453, 0.2276, 0.7365]], "relaxed_in": "r²SCAN+rVV10", "starting_structure": "a calculated one from the Alexandria database"}, "ground_state": {"method": "r²SCAN+rVV10", "program": "our DFT code", "energy_above_hull_meV_per_atom": 118, "magnetic_order": "none"}, "notes_on_the_results": {"notes": ["The band edges are HSE06's, by our DFT code, 1.2 eV apart. Aligned by the mean electrostatic potential, HSE06's valence-band top lies 0.22 eV below r²SCAN+rVV10's, and its conduction-band bottom 0.09 eV above r²SCAN+rVV10's, whose gap is 0.89 eV with the supercell's settings. These values leave out spin–orbit coupling, which narrows the ground state's gap by 0.13 eV. Unless it is said below, a deep level stays put while those edges move, so its depth changes by that edge's shift.", "The defect's levels aren't settled, since at a charge of −2 the whole cell rearranged. Started from the same rearrangement, the perfect supercell gains nothing that matters in PBEsol, so the rearrangement is the defect's own, and reaches too far for this cell.", "The study goes on without counting those runs of the defect, so none of the numbers below is settled. That leaves no calculated state at a charge of −2, though one there may be stable. It may lie far lower, so any formation energy below may be far too high, and any charge beyond those that were calculated is a guess. The states that are counted give no level in the gap.", "At a charge of 0, it has 1 In at 2.37 Å and 1 Bi at 2.51 Å, and one In atom has moved 0.8 Å away from it.", "Formation energy, not settled: 0.79 eV with the Fermi level in mid-gap (0.79 eV at the valence-band top and 0.79 eV at the conduction-band bottom), under the conditions of growth that favour the defect most, with a chemical potential, counted from the element at 0 K, of −1.00 eV for S, in equilibrium with elemental Bi, solid In₂S₃ from the Materials Project and solid BiInS (structure by analogy). Under the conditions that favour it least, it costs 0.04 eV more. These energies put the crystal 118 meV per atom above its competing phases of other formulas, so it is taken as level with them, which narrows the chemical potentials' range or fixes them.", "At a charge of −2 at least one starting structure didn't settle, or rearranged the whole cell, and is left out. No run was made at a positive charge, since the search stops where PBEsol shows no level of the defect's own for more holes, so such a state isn't ruled out.", "These further numbers aren't settled. A state at a charge of −2 isn't counted, since the whole cell rearranged. If it is counted, then by r²SCAN+rVV10's own states, at 0 and −2, the uncounted state at a charge of −2 misses being stable by 1.82 eV.", "The remaining notes are on the crystal's structure and ground state.", "Spin–orbit coupling narrows the gap in r²SCAN+rVV10 little, if at all. In our tests on such compounds of Pb, Bi or Po, that gap was typically 20 to 30% narrower than HSE06's, which may itself be too wide."]}, "run_times": {"this_property": ["Our DFT code, r²SCAN single point, 2 runs (16 atoms): 21 s (30 k-points) and 37 s (120 k-points) on 4 vCPUs (Intel Xeon).", "Our DFT code, r²SCAN single point with band energies, 3 runs (16 atoms): from 15 s (48 k-points, bands at 4 k-points) to 47 s (72 k-points, bands at 22 k-points) on 4 vCPUs, summing to 1.8 min.", "Our DFT code, HSE06 single point with band energies (16 atoms, 36 k-points, bands at 1 k-point): 1.9 min on 16 vCPUs (AMD EPYC).", "Our DFT code, r²SCAN DFPT Γ-point phonons, permittivity and Born charges with their ground state (16 atoms, 72 k-points, 180-point k-mesh for the density and further k-points of its own for the field's response): 5.4 min on 16 vCPUs (Intel Xeon).", "pydefect, finite-size charge corrections, 4 runs: 2 s each on 4 vCPUs, summing to 8 s.", "Its runs, timed or not, include those on the perfect crystal, and any on an element, but not those behind its hull of competing phases."]}}